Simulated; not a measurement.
{"formula": "EuYbSi4N7", "space_group": "P6_3mc", "property": "optical response and colour of a metal", "method": {"name": "r²SCAN", "program": "dft", "known_error": "In our tests on 21 metals, its reflectance near 633 nm missed the measured one by 4 percentage points in the median, but by 19 to 28 in copper, TiN and AuAl₂, and in an earlier test by 38 in VN."}, "notes": ["The spectrum is that of independent particles, without local fields or spin–orbit coupling. The free electrons' damping isn't calculated, but taken as 0.1 eV. The transitions between bands are smeared by 0.1 eV, and their lifetimes, which would smooth peaks and dips, are left out.", "A reflectance is a flat surface's at normal incidence, and the colour is that of its mirror reflection in daylight. They and ε are means over polarisations. The film is free-standing and has that mean ε, and the sunlight is AM1.5G. The sphere is far smaller than the wavelength, and a value for a range is a mean over photon energy.", "The lowest plasmon is taken as the first energy at which ε₁ rises through zero with an ε₂ under 2, or under 5 if that zero is sharp. The strongest peak of energy loss can lie far higher. Over 8 eV ε₁ often grazes zero, so the plasmon can be many eV wide, and another zero could have counted. Its energy hasn't been tested against measurement.", "The remaining notes are on the crystal's structure and ground state.", "r²SCAN can make the volume of a compound of divalent Eu 5% too small. r²SCAN binds trivalent Yb too weakly, by about 0.6 eV for each Yb atom beyond its usual error, and divalent YbCl₂ by 0.4, in our tests against measurement. It also puts Yb's filled 4f levels too high, which narrows the gap of a compound of divalent Yb or closes it.", "r²SCAN can give a metal moments that are too large, or that the real one lacks, and can choose the wrong order."], "caution": "The crystal's structure or ground state is in some doubt; see the notes after the results.", "structure": {"cell": {"a": 5.978, "c": 9.774}, "sites": [["Eu", "2b", "1/3", "2/3", 0], ["Yb", "2b", "1/3", "2/3", 0.3654], ["Si", "2a", 0, 0, 0.44], ["Si", "6c", 0.1735, 0.8265, 0.6742], ["N", "2a", 0, 0, 0.2497], ["N", "6c", 0.1534, 0.8466, 0.5008], ["N", "6c", 0.4897, 0.5103, 0.7257]], "relaxed_in": "r²SCAN", "starting_structure": "a measured one from the Crystallography Open Database"}, "values": {"unscreened_plasma_energy_of_free_electrons_eV": 0.46, "least_unscreened_plasma_energy_over_polarisations_eV": 0.07, "polarisation_of_plasmon_and_onset": "across c", "lowest_plasmon_eV": 19.84, "interband_onset_eV": null, "reflectance_percent": {"450 nm": 18, "550 nm": 17, "633 nm": 16, "650 nm": 16}, "permittivity_at_633_nm": {"ε1": 5.5, "ε2": 0.1}, "interband_ε2": {"0.5 eV": 0.1, "0.75 eV": 0.06, "1 eV": 0.26, "1.25 eV": 0.01, "1.5 eV": 0.11, "2 eV": 0.11, "3 eV": 0.7, "5 eV": 2.6}, "colour_CIELAB": {"L*": 48, "a*": 0, "b*": -2, "C*": 2}, "sunlight_absorbed_by_an_opaque_piece_percent": 84, "daylight_through_a_10_nm_film_percent": 91, "width_of_hyperbolic_range_eV": 0.0, "absorption_of_a_small_sphere_in_water_um2_per_um3": {"400 to 700 nm": 1.1, "700 to 1350 nm": 0.21}, "mean_interband_ε2_from_800_to_2500_nm": 0.11}, "ground_state": {"method": "r²SCAN", "program": "dft", "energy_above_hull_meV_per_atom": 0, "magnetic_order": "antiferromagnetic", "kind_of_order_is_decided_in_this_method": false}, "notes_on_the_results": {"notes": ["The free electrons' plasma energy is 0.46 eV (0.6 across c and 0.1 along c). The plasmon is given for light polarised across c, where the crystal conducts best. That polarisation's ε₁ first rises through zero at 0.36 eV, but with an ε₂ of 2.1 that is too damped to count as a plasmon. With such a loss a zero counts only if its width is under a fifth of its energy, and this one's width is 0.18 eV, which depends on the assumed damping. The lowest zero that is sharp, or has little loss, is the plasmon at 19.84 eV.", "For light polarised across c, the ε₂ of the transitions between bands is already over 1 at 0.3 eV, the lowest energy that is looked at, so no onset is given. But it falls under 1 higher up. Counting only energies below 5 eV, it stays there longest from 0.39 eV, and that stretch ends at 3.58 eV. A clear window, in which it stays under 1 just above the plasmon, is looked for only where the plasmon lies under 5 eV.", "The absorption of a small sphere of it in water has no strong, clear peak between 0.5 and 5 eV, but rises to 12 μm² per μm³ by 5 eV. The sphere's plasmon needs ε₁ near −3.5 and a small ε₂.", "From 0.3 eV, the lowest energy that is looked at, to 0.36 eV, ε₁ is negative for one polarisation and positive for another. But to count as hyperbolic it has to be larger in size than ε₂ in both, and no such range is 0.05 eV wide. Within that stretch it comes nearest at 0.30 eV, where ε is −1.3 + 4.5i across c and 4.6 + 0.44i along c.", "These are the figures of the magnetic order that is given, and can change much with that order. The plasma energy and colour can be far off if the moments are false. Correlation, which makes the electrons of a narrow f band heavier, is left out, so the real plasma energies are probably lower. Its magnetic order, with its orbitals, has less symmetry than the structure, and so adds to any difference between polarisations. Domains, or warmth, would average that part out. r²SCAN misplaces the f levels of Eu and Yb, so the transitions from or to them are unreliable.", "The remaining notes are on the crystal's structure and ground state.", "The magnetic order is undecided, since the lowest states are too close to rank with confidence.", "Its orbitals stay ordered only under a strain of 1.5%, more than they cause, so that was kept, and its energy is a little above its minimum.", "A distortion to a lower symmetry shifts atoms by up to 0.01 Å, which is averaged out in the structure that is given.", "The ground state's Fermi level lies about 0.1 eV below a gap of about 1.8 eV, with 2 holes between them for every 26 atoms. r²SCAN puts europium's filled 4f states too high, which often closes a gap. In that functional the crystal's electrons nearly fill whole bands, so the real one may well be a semiconductor.", "A further run with spin–orbit coupling ended with markedly other moments than the ground state's, which may or may not be the coupling's doing."]}, "run_times": {"this_property": ["r²SCAN single point with independent-particle optics, with its SCF unconverged (26 atoms, 336 k-points, 132 empty bands, spin-polarised): 11 min on 16 vCPUs (AMD EPYC).", "r²SCAN single point with independent-particle optics (26 atoms, 336 k-points, 132 empty bands, spin-polarised): 1.9 h on 32 vCPUs (Intel Xeon).", "Together these used 63 vCPU-hours."]}}